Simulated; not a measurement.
{"formula": "MgGeO3", "space_group": "R-3", "property": "phonon spectrum", "method": {"name": "harmonic phonons by finite displacements in r²SCAN", "program": "The DFT code for the forces and phonopy 4.13 for the interpolation, with our own scripts for the force constants and sums", "known_error": "In our tests of r²SCAN on insulators without moments, the highest optical frequency at Γ, without any longitudinal shift, was typically 1.3% from the measured one (91 crystals) and the entropy at 298 K 1.2% (62), with nine in ten within about 6 and 4%, but one soft polar mode was 30% too low."}, "notes": ["The force constants are from frozen waves at 8 distinct wavevectors, on a superlattice that is at least 14 Å across.", "The LO–TO splitting is from Born charges and ε∞ found by perturbation theory with r²SCAN.", "The optical frequencies at Γ are without the shift of the longitudinal modes.", "The sums over the modes are given whether or not the crystal survives to each temperature, and leave out anharmonicity and thermal expansion.", "An instability between the calculated wavevectors could be missed, as could a weak one to a uniform strain.", "The Debye temperature is that of a Debye spectrum with the same mean frequency, and can lie far from the usual one, which rests on the sound waves.", "The dispersion's lines are in the reciprocal axes of the conventional cell, and run from Γ up to the wave that doubles the primitive cell. A point with * is interpolated, which is least sure for the lowest branches, and can make a real mode imaginary. At ζ = 0 the longitudinal modes have their shift for that direction.", "Wavevectors q are in the reciprocal axes of the conventional cell.", "The remaining notes are on the crystal's structure and ground state.", "The measured crystal that matches it was made under high pressure, and may be only metastable at normal pressure.", "A real form can lie above another if it is made at high pressure or temperature. DFT can also misrank two forms, as r²SCAN puts rutile above anatase, and hcp Co above bcc.", "The gap in r²SCAN is typically 20 to 30% too narrow, by our tests."], "caution": "The crystal's structure or ground state is in some doubt; see the notes after the results.", "values": {"has_imaginary_modes": false, "highest_frequency_cm-1": 758, "optical_frequencies_at_gamma_cm-1": [204, 291, 291, 309, 311, 316, 316, 330, 330, 370, 370, 380, 380, 447, 450, 475, 475, 511, 511, 531, 588, 588, 607, 671, 711, 711, 714], "highest_longitudinal_frequency_at_gamma_cm-1": 758, "frequencies_at_zone_boundary_cm-1": {"q = (0, 0, 3/2)": [120, 120, 202, 205, 213, 213, 271, 343, 343, 361, 361, 383, 383, 383, 384, 384, 421, 460, 480, 480, 487, 487, 604, 619, 619, 654, 694, 694, 731, 741], "q = (0, 1/2, 1)": [140, 171, 195, 221, 228, 250, 269, 281, 289, 318, 328, 342, 374, 401, 414, 424, 429, 458, 460, 500, 527, 547, 584, 609, 637, 656, 663, 709, 714, 732], "q = (1/2, 0, 1/2)": [141, 157, 159, 210, 230, 235, 290, 297, 306, 323, 353, 364, 368, 392, 392, 406, 426, 459, 485, 499, 508, 550, 563, 592, 612, 642, 713, 714, 721, 732]}, "dispersion_cm-1": {"(ζ, 0, 0)": {"ζ = 0": [0, 0, 0, 204, 291, 291, 309, 311, 316, 316, 330, 330, 370, 380, 380, 432, 447, 450, 475, 475, 511, 531, 581, 588, 607, 671, 711, 711, 714, 758], "ζ = 3/4": [116, 143, 182, 195, 242, 247, 284, 296, 317, 332, 346, 358, 379, 384, 402, 410, 425, 448, 483, 492, 515, 535, 592, 599, 628, 638, 693, 704, 724, 739], "ζ = 3/2": [140, 171, 195, 221, 228, 250, 269, 281, 289, 318, 328, 342, 374, 401, 414, 424, 429, 458, 460, 500, 527, 547, 584, 609, 637, 656, 663, 709, 714, 732]}, "(ζ, ζ, 0)": {"ζ = 0": [0, 0, 0, 204, 291, 291, 309, 311, 316, 316, 330, 330, 370, 380, 380, 432, 447, 450, 475, 475, 511, 531, 581, 588, 607, 671, 711, 711, 714, 758], "ζ = 1/3*": [157, 167, 175, 199, 219, 240, 272, 287, 308, 318, 341, 375, 378, 391, 396, 408, 440, 445, 473, 503, 514, 550, 575, 595, 619, 652, 687, 714, 722, 729], "ζ = 1/2": [140, 171, 195, 221, 228, 250, 269, 281, 289, 318, 328, 342, 374, 401, 414, 424, 429, 458, 460, 500, 527, 547, 584, 609, 637, 656, 663, 709, 714, 732]}, "(0, 0, ζ)": {"ζ = 0": [0, 0, 0, 204, 291, 291, 309, 316, 316, 330, 330, 370, 370, 380, 380, 400, 450, 452, 475, 475, 511, 511, 588, 588, 607, 653, 711, 711, 714, 752], "ζ = 3/4*": [76, 76, 136, 204, 247, 247, 290, 333, 333, 353, 353, 366, 366, 389, 389, 399, 427, 461, 473, 473, 504, 504, 601, 601, 605, 653, 704, 704, 720, 749], "ζ = 3/2": [120, 120, 202, 205, 213, 213, 271, 343, 343, 361, 361, 383, 383, 383, 384, 384, 421, 460, 480, 480, 487, 487, 604, 619, 619, 654, 694, 694, 731, 741]}}, "density_of_states": {"bin_width_cm-1": 40, "percent_of_modes": [0, 0, 1, 4, 5, 6, 6, 9, 8, 9, 9, 6, 7, 4, 5, 5, 4, 8, 5]}, "mean_frequency_cm-1": 428, "mean_frequency_by_element_cm-1": {"Mg": 335, "Ge": 289, "O": 505}, "debye_temperature_of_the_mean_frequency_K": 820, "widest_gap_cm-1": 0, "zero_point_energy_meV_per_atom": 79.5, "vibrational_free_energy_meV_per_atom": {"50 K": 79, "100 K": 79, "200 K": 74, "298 K": 63, "600 K": -4, "1000 K": -148}, "vibrational_entropy_J_per_K_mol_atoms": {"50 K": 0.3, "100 K": 2.0, "200 K": 7.8, "298 K": 13.8, "600 K": 28.1, "1000 K": 40.1}, "isochoric_heat_capacity_J_per_K_mol_atoms": {"50 K": 0.9, "100 K": 4.6, "200 K": 12.6, "298 K": 17.5, "600 K": 22.6, "1000 K": 24.1}, "isochoric_specific_heat_at_298_K_J_per_g_K": 0.603, "mean_on_site_force_constant_N_per_m": {"Mg": 177, "Ge": 454, "O": 264}, "rms_displacement_along_one_axis_at_298_K_Å": {"Mg": 0.068, "Ge": 0.053, "O": 0.064}, "rms_displacement_along_one_axis_at_0_K_Å": {"Mg": 0.048, "Ge": 0.032, "O": 0.05}, "rms_displacement_by_axis_at_298_K_Å": {"Mg": {"c": 0.069, "perpendicular to c": 0.067}, "Ge": {"c": 0.057, "perpendicular to c": 0.051}, "O": {"c": 0.066, "perpendicular to c": 0.063}}}, "measured": ["The measured highest zone-centre phonon that isn't an LO mode is 722 cm⁻¹, by Raman and infrared spectroscopy, on a polycrystal (Ross and Navrotsky, American Mineralogist, 1988).", "A measured frequency includes anharmonicity, which a harmonic one leaves out, and a mode that the measurement doesn't see can lie higher.", "Measured: highest zone-centre phonon 719 cm⁻¹ (powder, 293 K, Raman spectroscopy).", "Measured on MgGeO3 (phase not stated): standard entropy 70.5 J/(mol K) (298 K)."], "structure": {"cell": {"a": 4.943, "c": 13.749}, "sites": [["Mg", "6c", 0, 0, 0.1415], ["Ge", "6c", 0, 0, 0.3463], ["O", "18f", 0.0175, 0.3759, 0.9227]], "relaxed_in": "r²SCAN", "starting_structure": "a measured one from the Crystallography Open Database"}, "ground_state": {"method": "r²SCAN", "program": "dft", "energy_above_hull_meV_per_atom": 9, "magnetic_order": "none"}, "notes_on_the_results": {"notes": ["The zone's boundary is listed only where a wave doubles the cell. The softest mode there has 70% of its kinetic energy on Ge and 27% on O, and moves the atoms mostly perpendicular to c. Ge moves furthest.", "The spectrum has no gap wider than 6 cm⁻¹.", "The remaining notes are on the crystal's structure and ground state.", "The crystal lies 9 meV per atom above another structure of this formula, a measured one (COD 9000963) in space group C2/c."]}, "run_times": {"this_property": ["r²SCAN single point, 48 runs: from 7 s (10 atoms, 128 k-points) to 25 s (20 atoms, 64 k-points) on 4 vCPUs (AMD EPYC), summing to 15 min.", "r²SCAN single point, 60 runs (40 atoms, 32 k-points): 10 to 21 s each on 16 vCPUs, summing to 15 min.", "r²SCAN DFPT permittivity and Born charges with their ground state (10 atoms, 100 k-points, further k-points of its own for the field's response): 8 s on 16 vCPUs (AMD EPYC).", "phonopy, phonon spectrum and thermal properties from given force constants (10 atoms): 7 s on 4 vCPUs (AMD EPYC).", "phonopy, phonon density of states from given force constants (10 atoms): 4 s on 4 vCPUs (AMD EPYC).", "phonopy, phonon dispersion from given force constants (10 atoms): 2 s on 4 vCPUs (AMD EPYC).", "Together these used 5.0 vCPU-hours."]}}